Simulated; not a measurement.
{"property": "adsorption energy", "adsorbate": "SiMe3(NMe2)", "adsorbate_name": "(dimethylamino)trimethylsilane", "adsorbate_formula": "C5H15NSi", "surface": "bare Al(111)", "series": ["Adsorption of trimethylsilyl compounds, Me3SiX, on bare Al(111), changing the group X", "Adsorption of SiMe3(NMe2) on the close-packed faces of bare metals, changing the metal"], "definition": "The energy of the slab with one adsorbate, less those of the relaxed clean slab and the free adsorbate, so that a negative one means binding. It has no zero-point, thermal or spin–orbit term.", "method": "Plane-wave PAW DFT, with a dipole correction and Gaussian smearing of 0.2 eV, extrapolated to none. r²SCAN+rVV10 relaxed the slabs at a cutoff of 570 eV with a shifted 2×2 mesh, and their energies are single points with a Γ-centred 3×3 mesh. rev-vdW-DF2 and vdW-DF2 each relaxed the lowest structure and its references again, with no search of its own (so a looser form may be lower in it) and with the slab scaled to its own lattice, at 510 eV (570 for vdW-DF2). The free adsorbate is in a box, at Γ with 0.01 eV of smearing, relaxed from a conformer that the learned potential OrbMol chose. The DFT code's cutoffs are the middle of a smooth edge, and its single points have its search for lower electronic states. The slab's runs have no spin.", "slab": "The slab was cut from the bulk crystal, with 4 atomic layers. The lowest 2 are held at the bulk's places. Its cell has 64 Al, and one adsorbate on one side, which is 0.91 per nm².", "search": "The learned potential PET-MAD with D3 and another learned potential proposed poses from 240 starts and 48 further moves. DFT took a few steps in 10 trials, and went on to relax 3. The search was for the whole molecule, and didn't look for its reactions, whose products may lie much lower. Starts were put in contact, so a barrier may lie between the gas and a structure here.", "known_errors": "Against 16 measured energies of NH₃ and small organic molecules on Cu, Ag, Au and Pt, r²SCAN+rVV10 failed our check. It missed them by 0.22 eV on average (31% of their mean), always binding too strongly, and changes between like cases by 0.22 eV (42%). The other methods' errors in the energies were 11% in rev-vdW-DF2, 34% in vdW-DF2 and 55% in RPBE (4 cases). None of those adsorbates had Si. Against the RPA on its own structures, on Cu, Ru, Mo and TiN, r²SCAN+rVV10 bound molecules more strongly by 0.42 eV on average (44%, in 38 cases), and atoms and radicals by 0.45 eV (12%, in 17). rev-vdW-DF2 did so by 21% and 13%. In 70 random cases, two searches that were at least as thorough as this one differed by over 0.05 eV in five (by up to 1.2 eV, or about 50%), and in a sixth only one of them found a minimum with the molecule whole. So a lower structure is missed in a few per cent or more. In 25 cases, 1.3 to 2 times the area moved the energy by 0.02 eV on average (1%), and 0.19 at most. On ten metallic faces two more held layers moved CO's and O's energies by 0.06 eV on average (2%), and by 0.13 at most.", "adsorption_energy_eV": {"r²SCAN+rVV10": -0.62, "rev-vdW-DF2": -0.7, "vdW-DF2": -0.47}, "agreement": "The 3 functionals agree on the sign. They span 0.23 eV, or 37% of r²SCAN+rVV10's value.", "log10_of_the_desorption_rate_per_s": {"about": "Only an estimate, which takes the binding energy for the barrier. Its prefactor of 1e16 per second is assumed, and could be off by two or three powers of ten. Each 0.1 eV of error in the energy is about another, and r²SCAN+rVV10 mostly binds too strongly, so the true rate is probably higher, and may lie outside the range. A reaction may come first.", "150 °C": {"r²SCAN+rVV10": 9, "range_over_the_functionals": [8, 10]}, "300 °C": {"r²SCAN+rVV10": 11, "range_over_the_functionals": [10, 12]}}, "in_r²SCAN+rVV10": {"geometry": {"about": "A bond here is a distance within 0.4 Å of the sum of two covalent radii, or 0.3 Å with H.", "binding": "Its N is bonded to 1 Al of the surface.", "bonds_to_the_surface": {"adsorbate N (which had bonds to 2 C and 1 Si) to surface Al": {"ang": [2.22], "bond_index_ICOBI": [0.41]}}, "height_of_its_lowest_N_over_the_outermost_Al_ang": 2.88, "its_most_changed_bonds_free_and_adsorbed_ang": {"Si–N": [[1.735, 1.833]], "C–N": [[1.449, 1.488], [1.449, 1.488]], "Si–C": [[1.869, 1.857], [1.869, 1.857], [1.877, 1.874]]}, "angles_free_and_adsorbed_deg": {"at its bonded N": [[111.6, 120.0, 120.1], [107.3, 108.3, 108.5]]}, "largest_move_in_the_slab_but_for_H_ang": {"Al": 0.7}, "shortest_distance_to_its_periodic_images_ang": 6.23}, "parts_of_the_energy_eV": {"straining_the_slab": 0.42, "straining_the_adsorbate": 0.29, "between_its_periodic_images_without_the_slab": 0.0, "joining_the_two_in_those_shapes": -1.33}, "rVV10's_term_within_the_whole_eV": -0.44, "bader_charges_e": {"warning": "Some basins in these runs were ill defined or lay off the nuclei, so these charges are less sure than usual.", "net_on_the_adsorbate's_atoms": -0.15, "at_its_closest_bonds_before_and_after": {"adsorbate N (which had bonds to 2 C and 1 Si)": [-1.51, -1.56], "surface Al": [0.01, 0.51]}}, "dipole_of_the_free_adsorbate_debye": 0.21, "work_function_clean_and_covered_eV": [4.17, 2.88], "structure": {"about": "In Å, from the slab's nearest atom, with z along the outward normal.", "cell_ang": [[11.281, 0.0, 0.0], [-5.641, 9.77, 0.0], [0.0, 0.0, 28.0]], "adsorbate": ["Si -0.77 1.03 3.24", "C -0.01 2.71 3.04", "H 0.05 3.03 1.99", "H -0.65 3.44 3.56", "H 0.99 2.78 3.47", "C -2.58 1.00 2.83", "H -2.82 1.56 1.93", "H -3.11 1.47 3.66", "H -2.98 -0.01 2.72", "C -0.59 0.50 5.03", "H -1.15 -0.40 5.26", "H -1.01 1.31 5.64", "H 0.44 0.36 5.35", "C 1.60 -0.06 2.54", "N 0.16 -0.17 2.20", "C -0.28 -1.55 2.57", "H 1.99 0.90 2.22", "H 2.16 -0.85 2.02", "H 1.77 -0.18 3.62", "H -1.34 -1.68 2.36", "H -0.08 -1.75 3.63", "H 0.27 -2.28 1.97"], "nearest_atoms_of_the_slab": ["Al 0.00 0.00 0.00", "Al 1.41 -2.43 -0.74", "Al 2.82 -0.01 -0.76", "Al -2.77 -0.02 -0.72", "Al 1.42 2.40 -0.72", "Al -4.21 2.42 -0.73", "Al -1.38 2.40 -0.73", "Al -1.38 -2.44 -0.74", "Al 0.01 4.87 -0.71", "Al 0.03 -4.90 -0.71", "Al 4.25 -2.46 -0.70"]}}, "as_the_other_functionals_relaxed_it": {"rev-vdW-DF2": {"lattice_longer_by_percent": 1.3, "bond_from_its_N_to_Al_ang": 2.25}, "vdW-DF2": {"lattice_longer_by_percent": 2.6, "binding": "Its N is near enough to the surface's Al for a long or partial bond.", "distance_from_its_N_to_Al_ang": 2.48}}, "orbital_levels_from_the_vacuum_eV": {"about": "An empty level within 1.2 eV of the vacuum is left out.", "r²SCAN+rVV10": {"free_adsorbate": {"highest_filled": -4.97}}}, "runs_below": "They are those on the slab with its adsorbate, and any that ran out of memory. The references' had like inputs, and are left out with their warnings. The first steps were stopped after six on purpose, which the DFT code can call a failure.", "run_times": ["relaxations with a learned potential, and not DFT (86 atoms): 41 s on one shared H100.", "search for poses with the learned potential PET-MAD-S 1.6.0 and D3 (86 atoms): 1,121 s on 16 vCPUs (AMD EPYC).", "r²SCAN+rVV10 first steps from several poses in the DFT code, 3 runs (86 atoms): 274 to 564 s each on 8 vCPUs (AMD EPYC).", "r²SCAN+rVV10 relaxation, 3 runs (86 atoms): 35 to 425 s each on 8 vCPUs (AMD EPYC, Intel Xeon).", "r²SCAN+rVV10 single point (86 atoms): 170 s on 8 vCPUs (AMD EPYC).", "rev-vdW-DF2 relaxation (86 atoms): 161 s on 8 vCPUs (AMD EPYC).", "rev-vdW-DF2 single point (86 atoms): 44 s on 8 vCPUs (AMD EPYC).", "vdW-DF2 relaxation (86 atoms): 266 s on 8 vCPUs (AMD EPYC).", "vdW-DF2 single point (86 atoms): 71 s on 8 vCPUs (AMD EPYC)."]}